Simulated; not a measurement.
{"series": "Ions by the loss of CO from FeBrₙ(CO)4, in the gas", "what_changes": "the number of Br ligands, n", "about": "These values are gathered from the members' own records, and the series may have further members that aren't given here. A pair of members is compared in the methods that have both. The methods disagree on it if two put it in opposite orders, each by more than any stated margin, and it's otherwise too close to tell if one is within that margin. Signs are counted likewise. A percentage is null where the mean size is within the margin. Agreement between methods doesn't show that they're right.", "quantities": [{"quantity": "the threshold at 0 K of dissociative ionisation, in eV", "methods_and_checks": ["A threshold is the least energy that an electron has to bring for the parts at rest, with no barrier or resonance calculated, and a negative one means that the step gives out energy. Single points in PySCF, in a triple-zeta basis with diffuse functions (quadruple zeta for CCSD(T)), on ωB97X-D3(BJ) structures, with a shared spin–orbit shift and, unless the value is vertical, zero-point energy. A member may never have been made. Each ion has the lowest form that any start reached. Other isomers weren't searched for, and may lie lower. The check that follows covers only the members that are marked as within it. On 16 measured thresholds of dissociative ionisation (of halomethanes, three hydrides and three carbonyls), ωB97M-V is off by a mean of 0.25 eV (2.1%), which passes the limit of 3% that was set beforehand, as do its trends."], "members": [{"member": "e⁻ + Fe(CO)4 → Fe(CO)3⁺ + CO + 2 e⁻", "note": "The methods disagree on the spin of Fe(CO)4: the singlet is lower in B2GP-PLYP-D3(BJ), by up to 1.11 eV. The relaxed Fe(CO)4 is taken as the triplet in every method. ωB97M-V is 0.87 eV from CCSD(T) for this value, so the main value is unsure. Its own record has more doubts.", "ωB97M-V": 7.89, "PBE0-D3(BJ)": 8.49, "r²SCAN-D4": 9.51, "B2GP-PLYP-D3(BJ)": 8.96, "CCSD(T)": 8.76}, {"member": "e⁻ + FeBr(CO)4 → FeBr(CO)3⁺ + CO + 2 e⁻", "note": "ωB97M-V lies 0.52 eV outside the other functionals' range for this value, so the main value is unsure. In smaller compounds of transition metals where it did so, CCSD(T) usually lay towards the others.", "ωB97M-V": 8.35, "PBE0-D3(BJ)": 8.87, "r²SCAN-D4": 9.9, "B2GP-PLYP-D3(BJ)": 9.69}], "agreement": {"margin": 0.05, "all methods": {"on_each_member's_sign": {"agree": 2, "disagree": 0}, "on_each_pair's_order": {"agree": 1, "disagree": 0}}, "PBE0-D3(BJ) against ωB97M-V": {"on_each_member's_sign": {"agree": 2, "disagree": 0}, "on_each_pair's_order": {"agree": 1, "disagree": 0}, "mean_difference": 0.56, "mean_absolute_difference_as_percent_of_the_mean_size": 6.9, "mean_absolute_difference_in_changes_between_members_as_percent_of_their_mean_size": 17.4}, "r²SCAN-D4 against ωB97M-V": {"on_each_member's_sign": {"agree": 2, "disagree": 0}, "on_each_pair's_order": {"agree": 1, "disagree": 0}, "mean_difference": 1.59, "mean_absolute_difference_as_percent_of_the_mean_size": 19.5, "mean_absolute_difference_in_changes_between_members_as_percent_of_their_mean_size": 15.2}, "B2GP-PLYP-D3(BJ) against ωB97M-V": {"on_each_member's_sign": {"agree": 2, "disagree": 0}, "on_each_pair's_order": {"agree": 1, "disagree": 0}, "mean_difference": 1.21, "mean_absolute_difference_as_percent_of_the_mean_size": 14.8, "mean_absolute_difference_in_changes_between_members_as_percent_of_their_mean_size": 58.7}}}, {"quantity": "the threshold at 0 K of dissociative attachment, with the electron on what remains, in eV", "methods_and_checks": ["A threshold is the least energy that an electron has to bring for the parts at rest, with no barrier or resonance calculated, and a negative one means that the step gives out energy. Single points in PySCF, in a triple-zeta basis with diffuse functions (quadruple zeta for CCSD(T)), on ωB97X-D3(BJ) structures, with a shared spin–orbit shift and, unless the value is vertical, zero-point energy. A member may never have been made. Each ion has the lowest form that any start reached. Other isomers weren't searched for, and may lie lower. Thresholds of attachment aren't checked against measurements."], "members": [{"member": "e⁻ + Fe(CO)4 → Fe(CO)3⁻ + CO", "note": "The methods disagree on the spin of Fe(CO)4: the singlet is lower in B2GP-PLYP-D3(BJ), by up to 1.11 eV. The relaxed Fe(CO)4 is taken as the triplet in every method. The methods disagree on the spin of Fe(CO)3⁻: the quartet is lower in B2GP-PLYP-D3(BJ), by up to 0.21 eV. The relaxed Fe(CO)3⁻ is taken as the doublet in every method. Its own record has more doubts.", "ωB97M-V": -0.09, "PBE0-D3(BJ)": -0.14, "r²SCAN-D4": -0.24, "B2GP-PLYP-D3(BJ)": 0.17, "CCSD(T)": -0.14}, {"member": "e⁻ + FeBr(CO)4 → FeBr(CO)3⁻ + CO", "note": "The double hybrid lies 0.91 eV outside the other functionals' range for this value. Either side may be wrong, as where one determinant describes a species badly. In the reference determinant of B2GP-PLYP-D3(BJ), FeBr(CO)3⁻ is a mixture of spins (⟨S²⟩ is 3.02, against 2.00 for a pure triplet), which makes B2GP-PLYP-D3(BJ) less sure.", "ωB97M-V": -1.64, "PBE0-D3(BJ)": -1.66, "r²SCAN-D4": -1.66, "B2GP-PLYP-D3(BJ)": -0.73}], "agreement": {"margin": 0.05, "all methods": {"on_each_member's_sign": {"agree": 1, "disagree": 1}, "on_each_pair's_order": {"agree": 1, "disagree": 0}}, "PBE0-D3(BJ) against ωB97M-V": {"on_each_member's_sign": {"agree": 2, "disagree": 0}, "on_each_pair's_order": {"agree": 1, "disagree": 0}, "mean_difference": -0.035, "mean_absolute_difference_as_percent_of_the_mean_size": 4.0, "mean_absolute_difference_in_changes_between_members_as_percent_of_their_mean_size": 1.9}, "r²SCAN-D4 against ωB97M-V": {"on_each_member's_sign": {"agree": 2, "disagree": 0}, "on_each_pair's_order": {"agree": 1, "disagree": 0}, "mean_difference": -0.085, "mean_absolute_difference_as_percent_of_the_mean_size": 9.8, "mean_absolute_difference_in_changes_between_members_as_percent_of_their_mean_size": 8.4}, "B2GP-PLYP-D3(BJ) against ωB97M-V": {"on_each_member's_sign": {"agree": 1, "disagree": 1}, "on_each_pair's_order": {"agree": 1, "disagree": 0}, "mean_difference": 0.585, "mean_absolute_difference_as_percent_of_the_mean_size": 67.6, "mean_absolute_difference_in_changes_between_members_as_percent_of_their_mean_size": 41.9}}}]}